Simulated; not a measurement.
{"formula": "NdCdGa", "space_group": "P-62m", "property": "Seebeck coefficient against doping and temperature", "of": {"carriers": "holes"}, "method": {"name": "Boltzmann equation at a constant relaxation time, on r²SCAN's bands with spin–orbit coupling", "program": "VASP 6.6.1 and BoltzTraP2 26.3.1", "known_error": "In our tests on six undoped semimetals at 300 K, it had the wrong sign in four, and missed the measured coefficients by 9 to 177 μV/K. In later tests with our DFT code on ScAs and WSi₂, whose bands overlap by over 1 eV, it had the right signs, and missed their small coefficients by up to 7 μV/K. Our only test on a doped crystal whose bands overlap by over 0.1 eV in r²SCAN was Cu₃SbSe₄, which is really a semiconductor, and there it missed measured coefficients by up to 340 μV/K."}, "notes": ["The bands are VASP's, with its own PAW files, since our DFT code can't give spin–orbit coupling with the PAW files that we made to hold 4f in the core. So their gap without the coupling can differ from the ground state's.", "BoltzTraP2 interpolated the bands from 583 k-points that symmetry leaves distinct, and misses further points near the edges by about 1 meV.", "Each mass is that of one parabolic band with as many holes and the same conductivity or Seebeck coefficient. Those are of the holes alone, and count the undoped crystal's own among them.", "The values without an axis are for grains of all orientations side by side.", "While one sign of carrier conducts, the coefficient depends on how the relaxation time changes with energy, and not on its length. The second set of values has scattering in proportion to the density of states, which in doped crystals missed measurements by more, nearly always falling short, and sometimes had the wrong sign. Among undoped semimetals it had the measured sign in CoSi, NbP, NbAs, TaAs and ScAs, but on r²SCAN's bands not in Fe₂VAl.", "Doping only moves the Fermi level in the static crystal's bands, which is crude at 10²¹ per cm³. Phonon drag and polarons are left out, and whether the crystal can be so doped or so heated isn't calculated.", "The remaining notes are on the crystal's structure and ground state.", "Nd is calculated as trivalent, with its 4f electrons held in the core, so their moment and levels are left out. Its PAW file is pslibrary's, regenerated with an added f projector that was set by agreement with VASP."], "caution": "Some of these results are doubtful; see the notes after them.", "structure": {"cell": {"a": 7.398, "c": 4.486}, "sites": [["Nd", "3f", 0.4208, 0, 0], ["Cd", "3g", 0.7528, 0, 0.5], ["Ga", "1a", 0, 0, 0], ["Ga", "2d", "1/3", "2/3", 0.5]], "relaxed_in": "r²SCAN", "starting_structure": "a calculated one from the Materials Project"}, "values": {"net_doping_per_cm3": [1e+18, 1e+19, 1e+20, 1e+21], "seebeck_coefficient_microvolt_per_K": {"300 K": [-22, -22, -23, 34], "600 K": [-28, -28, -24, 45], "900 K": [-24, -23, -18, 41]}, "seebeck_coefficient_with_scattering_by_density_of_states_microvolt_per_K": {"300 K": [-5, -5, -6, -20], "600 K": [-8, -8, -10, -25], "900 K": [-9, -9, -11, -25]}, "seebeck_coefficient_by_axis_microvolt_per_K": {"a": {"300 K": [-10, -10, -10, 37], "600 K": [-21, -20, -14, 53], "900 K": [-28, -27, -19, 54]}, "c": {"300 K": [-28, -28, -30, 32], "600 K": [-32, -32, -30, 40], "900 K": [-22, -22, -18, 32]}}, "conductivity_over_relaxation_time_1e18_per_ohm_m_s": {"300 K": [40, 40, 38, 40], "600 K": [41, 41, 39, 42], "900 K": [45, 45, 44, 46]}, "conductivity_over_relaxation_time_by_axis_1e18_per_ohm_m_s": {"a": {"300 K": [20, 20, 19, 24], "600 K": [21, 21, 20, 25], "900 K": [24, 24, 24, 27]}, "c": {"300 K": [81, 80, 75, 73], "600 K": [81, 81, 77, 77], "900 K": [86, 86, 84, 85]}}, "undoped_seebeck_coefficient_microvolt_per_K": {"300 K": -22, "600 K": -28, "900 K": -24}, "undoped_seebeck_coefficient_with_scattering_by_density_of_states_microvolt_per_K": {"300 K": -5, "600 K": -8, "900 K": -9}, "undoped_seebeck_coefficient_by_axis_microvolt_per_K": {"a": {"300 K": -10, "600 K": -21, "900 K": -28}, "c": {"300 K": -28, "600 K": -32, "900 K": -22}}, "undoped_conductivity_over_relaxation_time_1e18_per_ohm_m_s": {"300 K": 40, "600 K": 41, "900 K": 45}, "undoped_conductivity_over_relaxation_time_by_axis_1e18_per_ohm_m_s": {"a": {"300 K": 20, "600 K": 21, "900 K": 24}, "c": {"300 K": 81, "600 K": 81, "900 K": 86}}, "undoped_carriers_of_each_sign_per_cm3": {"300 K": 2.5e+20, "600 K": 3.1e+20, "900 K": 4.3e+20}, "fermi_level_below_the_valence_band_top_eV": {"300 K": [0.33, 0.33, 0.35, 0.52], "600 K": [0.34, 0.34, 0.35, 0.5], "900 K": [0.34, 0.34, 0.36, 0.48]}, "conductivity_mass_in_electron_masses": {"300 K": [0.41, 0.42, 0.44, 0.71], "600 K": [0.48, 0.48, 0.5, 0.74], "900 K": [0.59, 0.59, 0.61, 0.81]}, "seebeck_mass_in_electron_masses": {"300 K": [0.45, 0.45, 0.48, 1.2], "600 K": [0.58, 0.58, 0.62, 1.2], "900 K": [0.77, 0.78, 0.81, 1.2]}, "highest_power_factor_over_relaxation_time_1e10_W_per_m_K2_s": {"300 K": 4.6, "600 K": 8.6, "900 K": 7.7}, "doping_at_that_power_factor_per_cm3": {"300 K": 1e+21, "600 K": 1e+21, "900 K": 1e+21}, "seebeck_coefficient_at_that_power_factor_microvolt_per_K": {"300 K": 34, "600 K": 45, "900 K": 41}, "overlap_of_these_bands_eV": 0.46}, "ground_state": {"method": "r²SCAN", "program": "our DFT code", "energy_above_hull_meV_per_atom": 0, "magnetic_order_without_4f_moments": "none"}, "notes_on_the_results": {"notes": ["The undoped crystal's own electrons and holes change the coefficient by 10 μV/K or more up to 10²⁰ per cm³ at 300 K, up to 10²¹ at 600 K and up to 10²¹ at 900 K, and the second set's often at heavier doping and lower temperature too. Those values, of which some even have their sign reversed, hang on the overlap, and on giving electrons and holes the same relaxation time. r²SCAN can close a real gap. In our DFT code and without spin–orbit coupling, HSE06 gives these bands no gap.", "The bands have an overlap of 0.46 eV, against an overlap of 0.47 eV without spin–orbit coupling. A narrow gap or an overlap can change much with the method, and these results with it. The 4f electrons of Nd are held in the core. That leaves out their moments, which would scatter the carriers, and their levels, which may lie in the gap and trap them.", "Within 0.3 eV of their top, the valence bands have maxima at Γ (one valley, shared by 2 bands).", "If the real crystal has a gap, even HSE06 may leave it too narrow or closed, since the structure was relaxed without one, which can move the bonds that set it.", "The undoped values hang on the overlap, and the coefficient above all on the assumption that electrons and holes have the same relaxation time.", "The highest power factor is sought among the dopings of 10¹⁷ to 10²¹ per cm³ that give the coefficient the carriers' own sign, and leave the Fermi level within 0.5 eV of the overlap. At 300, 600 and 900 K it is still rising at one of those limits. At 300, 600 and 900 K its coefficient is under 100 μV/K in size, so the carriers' own conduction of heat would leave a poor thermoelectric."]}, "run_times": {"this_property": ["VASP, r²SCAN single point, 2 runs (9 atoms): 2.7 min (36 k-points, light settings) and 8.2 min (243 k-points) on 4 vCPUs (AMD EPYC).", "VASP, r²SCAN single point with band energies (9 atoms, 243 k-points, bands at 291 k-points): 9.6 min on 16 vCPUs (Intel Xeon).", "VASP, r²SCAN+SOC single point with band energies, 4 runs (9 atoms, 324 k-points): from 67 min (bands at 25 k-points) to 3.5 h (bands at 250 k-points) on 16 vCPUs, summing to 10 h.", "BoltzTraP2, band interpolation and Boltzmann transport (9 atoms, 22 bands, 583 irreducible k-points): 29 s on 4 vCPUs (Intel Xeon).", "BoltzTraP2, band interpolation and search for valleys (9 atoms, 22 bands, 583 irreducible k-points): 22 s on 4 vCPUs (Intel Xeon).", "Together these used 165 vCPU-hours."]}}